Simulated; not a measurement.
{"formula": "LaInBi2", "space_group": "P4/mmm", "property": "relaxed structure and formation energy", "method": {"name": "r²SCAN+rVV10", "program": "dft"}, "notes": ["A learned potential took the relaxation's first steps, and DFT finished it. No distortion of lower symmetry was looked for, except any that an order of spins or orbitals brings, so the crystal may be unstable against one.", "The values with spin–orbit coupling rest on a further run, with no atom moved. All the others leave it out.", "The hull is built from a list of measured and predicted phases of these elements, in the same method. Most of those were relaxed by a learned potential and then loosely by DFT, which in a few left the potential's cell as it was.", "Without spin–orbit coupling, which lowers free atoms of Tl, Pb, Bi and Po, the cohesive energy is too high.", "The states at the Fermi level are averaged over about 0.1 eV.", "The formation energy is relative to double hcp La, fcc In and rhombohedral Bi."], "values": {"formation_energy_eV_per_atom": -0.584, "energy_above_hull_meV_per_atom": 88, "cohesive_energy_eV_per_atom": 3.58, "band_gap_eV": 0.0, "states_at_fermi_level_per_eV_per_atom": 0.48, "unenhanced_sommerfeld_coefficient_mJ_per_K2_per_mol_of_atoms": 1.12, "density_g_per_cm3": 9.03, "volume_Å3_per_atom": 30.89, "magnetic_order": "none", "formation_energy_with_spin_orbit_eV_per_atom": -0.588, "band_gap_with_spin_orbit_eV": 0.0, "states_at_fermi_level_with_spin_orbit_per_eV_per_atom": 0.47, "dimensions_of_bonding": 3, "is_polar": false, "nearest_neighbours_Å": {"Bi–Bi": 3.26, "La–In": 3.31}, "neighbours": {"La": "2 In at 3.31 Å and 8 Bi at 3.46 Å", "In": "2 La at 3.31 Å and 8 Bi at 3.49 Å", "Bi": "2 Bi at 3.26 and 3.37 Å, 4 La at 3.46 Å and 4 In at 3.49 Å"}, "lowest_mixture_of_other_formulas": [{"formula": "InBi", "space_group": "F-43m", "share_of_atoms": 0.5, "formation_energy_eV_per_atom": -0.04, "structure_is_from": "the Materials Project"}, {"formula": "LaBi", "space_group": "Fm-3m", "share_of_atoms": 0.5, "formation_energy_eV_per_atom": -1.305, "structure_is_from": "the Materials Project"}], "energy_above_that_mixture_meV_per_atom": 88}, "structure": {"cell": {"a": 4.318, "c": 6.626}, "sites": [["La", "1a", 0, 0, 0], ["In", "1b", 0, 0, 0.5], ["Bi", "2h", 0.5, 0.5, 0.2457]], "relaxed_in": "r²SCAN+rVV10", "before_relaxation": {"source": "a calculated one from the Alexandria database", "space_group": "P4/mmm", "cell": {"a": 4.349, "c": 6.709}, "sites": [["La", "1a", 0, 0, 0], ["In", "1b", 0, 0, 0.5], ["Bi", "2h", 0.5, 0.5, 0.243]]}}, "notes_on_the_results": {"notes": ["Another structure of this formula, one built by analogy with a form of LaGaBi₂, in space group P6/mmm, lies 80 meV per atom below the crystal. That structure has a formation energy of −0.664 eV per atom and 31.8 Å³ per atom, and is listed with 24 atoms in its primitive cell. On its own mesh of k-points, that structure's gap is zero in r²SCAN+rVV10.", "The InBi in the mixture lies 13 meV per atom below a measured form, which is in space group P4/nmm (COD 9008957).", "No lower state came from starting with parallel or opposed spins."], "on_the_method": {"known_error": "On compounds with a large volume per atom in our tests, it missed measured formation enthalpies by 0.06 eV per atom and volumes by 1.7% on average. Its competing phases and elements may have used any of our builds. Put on one zero, their energies agreed within 0.13 meV per atom in nine of ten, but about one magnetic run in fifty ended in another state."}}, "run_times": {"relaxation_and_ground_state": ["The learned potential PET-MAD, first guess at the structure, which DFT may not use (4 atoms): 11 s on 4 vCPUs (AMD EPYC).", "r²SCAN+rVV10 single point, 8 runs: from 7 s (4 atoms, 256 k-points, light settings) to 23 s (8 atoms, 128 k-points, spin-polarised, light settings) on 4 vCPUs (Intel Xeon), summing to 1.8 min.", "r²SCAN+rVV10 relaxation (4 atoms, 294 k-points, 6 steps): 15 s on 4 vCPUs (Intel Xeon).", "r²SCAN+rVV10 relaxation (4 atoms, 1,690 k-points, 4 steps): 7 s on 16 vCPUs (AMD EPYC).", "r²SCAN+rVV10 single point with band energies (4 atoms, 384 k-points, bands at 179 k-points): 16 s on 4 vCPUs (Intel Xeon).", "r²SCAN+rVV10 single point with density of states (4 atoms, 1,521 k-points): 23 s on 4 vCPUs (Intel Xeon).", "r²SCAN+rVV10+SOC single point with density of states (4 atoms, 1,521 k-points): 27 s on 16 vCPUs (Intel Xeon).", "Together these used 21 vCPU-minutes."]}}